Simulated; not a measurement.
{"formula": "Ti3PdN", "space_group": "Cmcm", "property": "optical response and colour of a metal", "method": {"name": "r²SCAN", "program": "dft", "known_error": "In our tests on 21 metals, its reflectance near 633 nm missed the measured one by 4 percentage points in the median, but by 19 to 28 in copper, TiN and AuAl₂, and in an earlier test by 38 in VN."}, "notes": ["The spectrum is that of independent particles, without local fields or spin–orbit coupling. The free electrons' damping isn't calculated, but taken as 0.1 eV. The transitions between bands are smeared by 0.1 eV, and their lifetimes, which would smooth peaks and dips, are left out.", "A reflectance is a flat surface's at normal incidence, and the colour is that of its mirror reflection in daylight. They and ε are means over polarisations. The film is free-standing and has that mean ε, and the sunlight is AM1.5G. The sphere is far smaller than the wavelength, and a value for a range is a mean over photon energy.", "The lowest plasmon is taken as the first energy at which ε₁ rises through zero with an ε₂ under 2, or under 5 if that zero is sharp. The strongest peak of energy loss can lie far higher. Over 8 eV ε₁ often grazes zero, so the plasmon can be many eV wide, and another zero could have counted. Its energy hasn't been tested against measurement."], "values": {"unscreened_plasma_energy_of_free_electrons_eV": 3.03, "least_unscreened_plasma_energy_over_polarisations_eV": 2.6, "polarisation_of_plasmon_and_onset": "along a", "lowest_plasmon_eV": 13.43, "interband_onset_eV": null, "reflectance_percent": {"450 nm": 48, "550 nm": 55, "633 nm": 58, "650 nm": 58}, "permittivity_at_633_nm": {"ε1": -2.5, "ε2": 22}, "interband_ε2": {"0.5 eV": 64, "0.75 eV": 51, "1 eV": 42, "1.25 eV": 29, "1.5 eV": 29, "2 eV": 22, "3 eV": 11, "5 eV": 9.0}, "plasmonic_quality_−ε1/ε2_at_633_nm": 0.11, "colour_CIELAB": {"L*": 79, "a*": 2, "b*": 7, "C*": 7}, "sunlight_absorbed_by_an_opaque_piece_percent": 42, "daylight_through_a_10_nm_film_percent": 26, "width_of_hyperbolic_range_eV": 0.0, "absorption_of_a_small_sphere_in_water_um2_per_um3": {"400 to 700 nm": 17, "700 to 1350 nm": 4.8}, "mean_interband_ε2_from_800_to_2500_nm": 41}, "structure": {"cell": {"a": 3.041, "b": 10.876, "c": 8.265}, "sites": [["Ti", "4c", 0, 0.0454, 0.25], ["Ti", "8f", 0, 0.3767, 0.0514], ["Pd", "4c", 0, 0.7476, 0.25], ["N", "4a", 0, 0, 0]], "relaxed_in": "r²SCAN", "starting_structure": "a calculated one from the Alexandria database"}, "ground_state": {"method": "r²SCAN", "program": "dft", "energy_above_hull_meV_per_atom": 17, "magnetic_order": "none"}, "notes_on_the_results": {"notes": ["The free electrons' plasma energy is 3.03 eV (3.5 along a, 2.6 along b and 2.8 along c). The plasmon is given for light polarised along a, where the crystal conducts best. That polarisation's ε₁ first rises through zero at 2.43 eV, but with an ε₂ of 15 that is too damped to count as a plasmon. The lowest zero that is sharp, or has little loss, is the plasmon at 13.43 eV.", "For light polarised along a, the ε₂ of the transitions between bands is already over 1 at 0.3 eV, the lowest energy that is looked at, so no onset is given. A clear window, in which it stays under 1 just above the plasmon, is looked for only where the plasmon lies under 5 eV.", "At 633 nm, by axis, ε is −2.8 + 21i along a, 0.84 + 27i along b and −5.6 + 20i along c. Depending on the polarisation, it reflects 57% along a, 58% along b and 59% along c, a contrast of 2 points.", "The absorption of a small sphere of it in water has no strong, clear peak between 0.5 and 5 eV, but rises to 54 μm² per μm³ by 5 eV. The sphere's plasmon needs ε₁ near −3.5 and a small ε₂.", "From 0.36 eV to 1.97 eV, ε₁ is negative for one polarisation and positive for another, and that is the widest of several such stretches. But to count as hyperbolic it has to be larger in size than ε₂ in both, and no such range is 0.05 eV wide. Within that stretch it comes nearest at 0.59 eV, where ε is −25 + 76i along a, 16 + 48i along b and 3.4 + 59i along c.", "The remaining notes are on the crystal's structure and ground state.", "The crystal lies 17 meV per atom above another structure of this formula, one from Alexandria in space group Imma."]}, "run_times": {"this_property": ["r²SCAN single point with independent-particle optics (10 atoms, 432 k-points, 216-point k-mesh for the optics, 144 bands, k·p interpolation between the k-points): 2.7 min on 4 vCPUs (Intel Xeon)."]}}